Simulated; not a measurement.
{"formula": "Cs7TaO6", "space_group": "Ibam", "property": "relaxed structure and formation energy", "method": {"name": "r²SCAN+rVV10", "program": "dft"}, "notes": ["A learned potential took the relaxation's first steps, and DFT finished it. No distortion of lower symmetry was looked for, except any that an order of spins or orbitals brings, so the crystal may be unstable against one.", "The values with spin–orbit coupling rest on a further run, with no atom moved. All the others leave it out.", "The hull is built from a list of measured and predicted phases of these elements, in the same method. Most of those were relaxed by a learned potential and then loosely by DFT, which in a few left the potential's cell as it was.", "In our tests the cohesive energies of 22 transition metals missed by 0.4 eV per atom on average, and a compound carries its elements' errors in proportion.", "A label such as Cs1 counts that element's sites, in the structure's order.", "The formation energy is relative to bcc Cs, bcc Ta and O₂ molecules.", "Our list of phases has no other structure of this formula, so none was compared.", "The gap in r²SCAN+rVV10 is typically 20 to 30% too narrow, by our tests."], "values": {"formation_energy_eV_per_atom": -1.935, "energy_above_hull_meV_per_atom": 0, "cohesive_energy_eV_per_atom": 4.14, "band_gap_eV": 2.0, "gap_is_direct": false, "least_direct_gap_eV": 2.04, "density_g_per_cm3": 5.27, "volume_Å3_per_atom": 27.16, "magnetic_order": "none", "formation_energy_with_spin_orbit_eV_per_atom": -1.936, "band_gap_with_spin_orbit_eV": 2.0, "least_direct_gap_with_spin_orbit_eV": 2.04, "dimensions_of_bonding": 3, "is_polar": false, "nearest_neighbours_Å": {"Ta–O": 1.86, "Cs–O": 2.87}, "neighbours": {"Cs1": "4 O at 3.03 Å [CsO₄, with angles of 59, 139 and 140°]", "Cs2": "4 O (1 at 2.88, 1 at 2.91 and 2 at 3.00 Å) [CsO₄, with angles of 94, 102, 110 and 137°]", "Cs3": "5 O at 2.87 to 3.59 Å [1 more O at 4.22 Å]", "Ta": "4 O at 1.86 Å [TaO₄ tetrahedron]", "O1": "6 Cs at 2.87 to 2.91 Å", "O2": "1 Ta at 1.86 Å and 5 Cs at 3.00 to 3.59 Å"}, "shortest_distances_of_other_pairs_Å": {"Cs–Cs": 3.65, "Cs–Ta": 3.75}, "lowest_mixture_of_other_formulas": [{"formula": "Cs3TaO4", "space_group": "Pnma", "share_of_atoms": 0.571, "formation_energy_eV_per_atom": -2.478, "structure_is_from": "Alexandria"}, {"formula": "Cs2O", "space_group": "R-3m", "share_of_atoms": 0.429, "formation_energy_eV_per_atom": -1.195, "structure_is_from": "the Materials Project"}], "energy_above_that_mixture_meV_per_atom": -7}, "structure": {"cell": {"a": 7.492, "b": 13.285, "c": 15.281}, "sites": [["Cs", "4a", 0, 0, 0.25], ["Cs", "8j", 0.2387, 0.0272, 0], ["Cs", "16k", 0.1682, 0.2712, 0.1217], ["Ta", "4b", 0.5, 0, 0.25], ["O", "8j", 0.0621, 0.8348, 0], ["O", "16k", 0.1477, 0.4193, 0.3177]], "relaxed_in": "r²SCAN+rVV10", "before_relaxation": {"source": "a guess, made by putting other elements into another crystal's structure, and relaxing or resizing it with learned potentials", "space_group": "Ibam", "cell": {"a": 7.527, "b": 13.529, "c": 15.427}, "sites": [["Cs", "4a", 0, 0, 0.25], ["Cs", "8j", 0.2378, 0.0295, 0], ["Cs", "16k", 0.1693, 0.272, 0.1212], ["Ta", "4b", 0.5, 0, 0.25], ["O", "8j", 0.0618, 0.8346, 0], ["O", "16k", 0.1474, 0.4207, 0.3173]]}}, "notes_on_the_results": {"notes": ["The relaxed crystal is itself among the listed phases, one built by analogy with a form of Cs₇RuO₆.", "No moments survive from a start with parallel spins.", "The band gap is indirect, from the zone-boundary point k = (0.5, 0.5, 0) to Γ. The least direct gap lies at Γ. Here k is in the reciprocal axes of the conventional cell."], "on_the_method": {"known_error": "On compounds with a large volume per atom in our tests, it missed measured formation enthalpies by 0.06 eV per atom and volumes by 1.7% on average. Its competing phases and elements may have used any of our builds. Put on one zero, their energies agreed within 0.13 meV per atom in nine of ten, but about one magnetic run in fifty ended in another state."}}, "run_times": {"relaxation_and_ground_state": ["The learned potential PET-MAD, first guess at the structure, which DFT may not use (28 atoms): 16 s on 4 vCPUs (AMD EPYC).", "r²SCAN+rVV10 single point, 2 runs (28 atoms): 13 s (3×3×3 k-mesh, spin-polarised) and 21 s (72 k-points) on 16 vCPUs (Intel Xeon).", "r²SCAN+rVV10 single point (28 atoms, 16 k-points): 25 s on 4 vCPUs (Intel Xeon).", "r²SCAN+rVV10 relaxation (28 atoms, 3×3×3 k-mesh, 6 steps): 22 s on 16 vCPUs (Intel Xeon).", "r²SCAN+rVV10 single point with band energies, 3 runs (28 atoms, 3×3×3 k-mesh): from 16 s (bands at 10 k-points) to 28 s (bands at 27 k-points) on 16 vCPUs (Intel Xeon), summing to 64 s.", "r²SCAN+rVV10+SOC single point with band energies (28 atoms, 16 k-points, bands at 10 k-points): 22 s on 16 vCPUs (Intel Xeon).", "Together these used 41 vCPU-minutes."]}}